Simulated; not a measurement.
{"formula": "BiCr2GeO8", "space_group": "Cmmm", "property": "optical response and colour of a metal", "method": {"name": "r²SCAN+U (U = 1 eV on Cr)", "program": "dft", "known_error": "In our tests on 21 metals, its reflectance near 633 nm missed the measured one by 4 percentage points in the median, but by 19 to 28 in copper, TiN and AuAl₂, and in an earlier test by 38 in VN."}, "notes": ["The spectrum is that of independent particles, without local fields or spin–orbit coupling. The free electrons' damping isn't calculated, but taken as 0.1 eV. The transitions between bands are smeared by 0.1 eV, and their lifetimes, which would smooth peaks and dips, are left out.", "A reflectance is a flat surface's at normal incidence, and the colour is that of its mirror reflection in daylight. They and ε are means over polarisations. The film is free-standing and has that mean ε, and the sunlight is AM1.5G. The sphere is far smaller than the wavelength, and a value for a range is a mean over photon energy.", "These are the figures of the magnetic order that is given, and can change much with that order. The plasma energy and colour can be far off if the moments are false.", "The lowest plasmon is taken as the first energy at which ε₁ rises through zero with an ε₂ under 2, or under 5 if that zero is sharp. The strongest peak of energy loss can lie far higher.", "The remaining notes are on the crystal's structure and ground state.", "r²SCAN+U can choose the wrong magnetic order, or give one to a crystal that really has none."], "caution": "The crystal's structure or ground state is in some doubt; see the notes after the results.", "values": {"unscreened_plasma_energy_of_free_electrons_eV": 1.17, "least_unscreened_plasma_energy_over_polarisations_eV": 0.64, "polarisation_of_plasmon_and_onset": "along b", "lowest_plasmon_eV": 0.68, "interband_onset_eV": null, "width_of_clear_window_above_plasmon_eV": 1.13, "reflectance_percent": {"450 nm": 21, "550 nm": 19, "633 nm": 18, "650 nm": 18}, "permittivity_at_633_nm": {"ε1": 6.0, "ε2": 1.4}, "interband_ε2": {"0.5 eV": 6.3, "0.75 eV": 3.0, "1 eV": 1.9, "1.25 eV": 1.4, "1.5 eV": 0.68, "2 eV": 1.5, "3 eV": 2.7, "5 eV": 4.1}, "colour_CIELAB": {"L*": 51, "a*": -1, "b*": -2, "C*": 3}, "sunlight_absorbed_by_an_opaque_piece_percent": 81, "daylight_through_a_10_nm_film_percent": 77, "width_of_hyperbolic_range_eV": 0.0, "absorption_of_a_small_sphere_in_water_um2_per_um3": {"400 to 700 nm": 5.9, "700 to 1350 nm": 3.0}, "mean_interband_ε2_from_800_to_2500_nm": 2.2}, "structure": {"cell": {"a": 6.428, "b": 6.461, "c": 6.112}, "sites": [["Bi", "2a", 0, 0, 0], ["Cr", "4l", 0, 0.5, 0.2634], ["Ge", "2d", 0, 0, 0.5], ["O", "4g", 0.3197, 0, 0], ["O", "4h", 0.3028, 0, 0.5], ["O", "8n", 0, 0.1973, 0.2732]], "relaxed_in": "r²SCAN+U (U = 1 eV on Cr)", "starting_structure": "a calculated one from the Alexandria database"}, "ground_state": {"method": "r²SCAN+U", "program": "dft", "energy_above_hull_meV_per_atom": 103, "magnetic_order": "ferromagnetic"}, "notes_on_the_results": {"notes": ["The free electrons' plasma energy is 1.17 eV (0.6 along a, 1.5 along b and 1.1 along c). The plasmon is given for light polarised along b, where the crystal conducts best. With the transitions between bands, the lowest plasmon lies at 0.68 eV, where that polarisation's ε₁ rises through zero and ε₂, with the free electrons' part, is 1.3. By axis, the lowest plasmons are: none under 8 eV (a zero at 0.55 eV is too damped) along a, 0.68 eV along b and none under 8 eV (a zero at 0.22 eV is too damped) along c.", "Up to 8 eV, the mean ε₂ of the transitions between bands has a local peak of 6.4 at 5.6 eV. For light polarised along b, the ε₂ of the transitions between bands is already over 1 at 0.3 eV, the lowest energy that is looked at, so no onset is given. But it falls under 1 higher up. Counting only energies below 5 eV, it stays there longest from 0.35 eV, and that stretch ends at 1.81 eV. It stays under 1 from the plasmon up to 1.81 eV, which is a clear window of 1.13 eV.", "At 633 nm, depending on the polarisation, it reflects 20% along a, 18% along b and 17% along c, a contrast of 3 points.", "Between 0.5 and 5 eV, a small sphere of it in water absorbs with its most prominent peak at 0.54 eV, where its cross-section for each volume is 14 μm² per μm³ and ε is −3.2 + 2.0i for the polarisation that absorbs most. By 5 eV that cross-section has risen further, to 20. The sphere's plasmon needs ε₁ near −3.5 and a small ε₂.", "From 0.3 eV, the lowest energy that is looked at, to 0.46 eV, ε₁ is negative for one polarisation and positive for another, and that is the widest of several such stretches. But to count as hyperbolic it has to be larger in size than ε₂ in both, and no such range is 0.05 eV wide. Within that stretch it comes nearest at 0.30 eV, where ε is 6.9 + 22i along a, −23 + 10i along b and 5.3 + 18i along c.", "The remaining notes are on the crystal's structure and ground state.", "The crystal comes out as a metal with its U, which suits insulators: a U favours moments, and an order of charges or orbitals that would open a gap can be missed."]}, "run_times": {"this_property": ["r²SCAN+U single point with independent-particle optics (12 atoms, 768 k-points, 384-point k-mesh for the optics, 109 bands, k·p interpolation between the k-points, spin-polarised): 93 s on 16 vCPUs (Intel Xeon)."]}}